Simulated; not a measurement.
{"formula": "Ca2Ta2O7", "space_group": "Fd-3m", "property": "a calculation that gave no result", "of": {"calculation": "a search for hops in a learned potential", "settings": {"ion": "Ca", "by": "interstitial"}}, "method": {"name": "a search for hops in a learned potential, for the crystal as relaxed in r²SCAN", "program": "UPET 0.3.1, and the DFT code"}, "notes": ["The remaining notes are on the crystal's structure and ground state.", "A real form can lie above another if it is made at high pressure or temperature. DFT can also misrank two forms, as r²SCAN puts rutile above anatase, and hcp Co above bcc.", "The gap in r²SCAN is typically 20 to 30% too narrow, by our tests."], "structure": {"origin_choice": 2, "cell": {"a": 10.432}, "sites": [["Ca", "16c", 0, 0, 0], ["Ta", "16d", 0.5, 0.5, 0.5], ["O", "8a", 0.125, 0.125, 0.125], ["O", "48f", 0.4326, 0.125, 0.125]], "relaxed_in": "r²SCAN", "starting_structure": "a measured one from the Crystallography Open Database"}, "ground_state": {"method": "r²SCAN", "program": "dft", "energy_above_hull_meV_per_atom": 15, "magnetic_order": "none"}, "notes_on_the_results": {"notes": ["No barrier is given for interstitial Ca in all three directions, since the search in the learned potential failed to reach the saddle of a hop that may decide the barrier, and a second search, in PET-OMat, gave no sound path either. So DFT had no sound path to calculate. The search ran in the learned potential PET-MAD, in a supercell of 88 atoms that repeats every 10.4 Å, with the crystal's lattice held. The interstitial and its saddles were then relaxed again in a cell of 176 atoms (14.8 Å), whose energies are given. The potential has no notion of charge. The interstitial is at (0.02, 0.23, 0.02), with 7 O at 2.11 to 2.45 Å and 3 Ta at 2.99 Å. Energies are counted from the interstitial's lowest form. The lowest hops are one of 3.70 Å, with its saddle at 1.83 eV; one in which 2 atoms move together, by 2.43 and 2.43 Å, at 2.17 eV. Of 7 candidate hops, 3 were followed to a saddle, and 1 of those proved to be several hops in a row. As the potential relaxes them, without DFT, the hops that it followed to a saddle cross the crystal in all three directions at 1.83 eV, which is at best an upper limit. That figure doesn't count as a value. Halfway along, and roughly relaxed by the potential in the smaller cell, 2 hops whose saddles weren't reached lie at 1.19 eV and 1.72 eV. The search broke down there, so that is no result. The search was then repeated with PET-OMat as the potential. As the potential relaxes them, without DFT, the hops that it followed to a saddle cross the crystal in all three directions at 1.84 eV, which is at best an upper limit. That figure doesn't count as a value. Halfway along, and roughly relaxed by the potential in the smaller cell, one hop whose saddle wasn't reached lies at 1.79 eV. The search broke down there, so that is no result. Every barrier, place, length and energy here, but the perfect crystal's, comes from structures that the learned potential relaxed and DFT didn't. Fixed settings of the search for hops, unless a run says otherwise: BFGS relaxes the defect's forms to 0.015 eV/Å or for 150 steps, whichever comes first. Each hop is first relaxed halfway along, in up to 5 of the roomiest ways past the atoms in between. Only hops that may bear on a barrier, and a few more, get a band, by one of those ways. Another way gets one only if its middle lies below that band's top, so a lower way can be missed. A band starts with 5 to 9 images between its ends, and has springs of 1 eV/Å² and the improved tangent. FIRE moves it to 0.3 eV/Å or for 25 steps, and then, with its top image climbing and looser limits for the others, to 0.04 eV/Å or for 80 steps. A band that passes a resting place is split there. A top image that hasn't settled is then moved on its own, by BFGS. A hop is given up if its ends relax to other places, if over 0.12 eV/Å is left on its top image, or if an atom jumps over 2.2 Å between images. In a larger cell BFGS relaxes each form and saddle to 0.01 eV/Å or for 110 steps, with a saddle kept from moving along its band. Any band still running 120 minutes into the search is stopped, and so is any relaxation at 180 minutes. Within one search, any second potential only recalculates the energies, with no atom moved, and its figures aren't given here.", "The remaining notes are on the crystal's structure and ground state.", "The crystal lies 15 meV per atom above another structure of this formula, one built by analogy with a form of Ca₂Nb₂O₇, in space group P2_1."]}, "run_times": {"this_calculation": ["The learned potential PET-MAD, relaxations and nudged elastic bands for an interstitial's hops, then single points of the smaller cell in PET-OMat (89 atoms, at least 3 paths, minima and saddles relaxed again with 177 atoms): 19 min on 16 vCPUs (AMD EPYC).", "The learned potential PET-OMat, relaxations and nudged elastic bands for an interstitial's hops, then single points of the smaller cell in PET-MAD (89 atoms, at least 4 paths, minima and saddles relaxed again with 177 atoms): 12 min on 16 vCPUs (AMD EPYC).", "Together these used 8.2 vCPU-hours."]}}